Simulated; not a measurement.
{"formula": "MnPt2", "space_group": "Cmcm", "property": "optical response and colour of a metal", "method": {"name": "r²SCAN", "program": "dft", "known_error": "In our tests on 21 metals, its reflectance near 633 nm missed the measured one by 4 percentage points in the median, but by 19 to 28 in copper, TiN and AuAl₂, and in an earlier test by 38 in VN."}, "notes": ["The spectrum is that of independent particles, without local fields or spin–orbit coupling. The free electrons' damping isn't calculated, but taken as 0.1 eV. The transitions between bands are smeared by 0.1 eV, and their lifetimes, which would smooth peaks and dips, are left out.", "A reflectance is a flat surface's at normal incidence, and the colour is that of its mirror reflection in daylight. They and ε are means over polarisations. The film is free-standing and has that mean ε, and the sunlight is AM1.5G. The sphere is far smaller than the wavelength, and a value for a range is a mean over photon energy. The dip is the lowest clear local minimum from 390 to 750 nm, and its place is only rough.", "These are the figures of the magnetic order that is given, and can change much with that order. The plasma energy and colour can be far off if the moments are false.", "The lowest plasmon is taken as the first energy at which ε₁ rises through zero with an ε₂ under 2, or under 5 if that zero is sharp.", "The remaining notes are on the crystal's structure and ground state.", "r²SCAN can give a metal moments that are too large, or that the real one lacks, and can choose the wrong order.", "r²SCAN's large moments on Mn made several metals' volumes over 5% too large in our tests."], "caution": "The crystal's structure or ground state is in some doubt; see the notes after the results.", "values": {"unscreened_plasma_energy_of_free_electrons_eV": 3.99, "least_unscreened_plasma_energy_over_polarisations_eV": 3.25, "polarisation_of_plasmon_and_onset": "along c", "lowest_plasmon_eV": null, "interband_onset_eV": null, "reflectance_percent": {"450 nm": 61, "550 nm": 61, "633 nm": 61, "650 nm": 62}, "permittivity_at_633_nm": {"ε1": -1.3, "ε2": 32}, "dip_in_reflectance": {"wavelength_nm": 390, "reflectance_percent": 55}, "interband_ε2": {"0.5 eV": 83, "0.75 eV": 51, "1 eV": 42, "1.25 eV": 35, "1.5 eV": 32, "2 eV": 31, "3 eV": 16, "5 eV": 5.8}, "plasmonic_quality_−ε1/ε2_at_633_nm": 0.04, "colour_CIELAB": {"L*": 83, "a*": -1, "b*": 0, "C*": 1}, "sunlight_absorbed_by_an_opaque_piece_percent": 37, "daylight_through_a_10_nm_film_percent": 14, "width_of_hyperbolic_range_eV": 0.0, "absorption_of_a_small_sphere_in_water_um2_per_um3": {"400 to 700 nm": 11, "700 to 1350 nm": 3.8}, "mean_interband_ε2_from_800_to_2500_nm": 45}, "structure": {"cell": {"a": 3.832, "b": 11.813, "c": 3.968}, "sites": [["Mn", "4c", 0, 0.0866, 0.25], ["Pt", "4c", 0, 0.4206, 0.25], ["Pt", "4c", 0, 0.7446, 0.25]], "relaxed_in": "r²SCAN", "starting_structure": "a calculated one from the Alexandria database"}, "ground_state": {"method": "r²SCAN", "program": "dft", "energy_above_hull_meV_per_atom": 34, "magnetic_order": "antiferromagnetic"}, "notes_on_the_results": {"notes": ["The free electrons' plasma energy is 3.99 eV (4.3 along a, 3.2 along b and 4.3 along c). The plasmon is given for light polarised along c, where the crystal conducts best. That polarisation's ε₁ first rises through zero at 1.50 eV, but with an ε₂ of 27 that is too damped to count as a plasmon. That polarisation has no plasmon up to 24 eV.", "For light polarised along c, the ε₂ of the transitions between bands is already over 1 at 0.3 eV, the lowest energy that is looked at, so no onset is given.", "At 633 nm, by axis, ε is −3.7 + 31i along a, 0.22 + 35i along b and −0.51 + 28i along c. Depending on the polarisation, it reflects 63% along a, 62% along b and 60% along c, a contrast of 3 points.", "The absorption of a small sphere of it in water has no strong, clear peak between 0.5 and 5 eV, but rises to 93 μm² per μm³ by 5 eV. The sphere's plasmon needs ε₁ near −3.5 and a small ε₂.", "From 0.78 eV to 1.50 eV, ε₁ is negative for one polarisation and positive for another, and that is the widest of several such stretches. But to count as hyperbolic it has to be larger in size than ε₂ in both, and no such range is 0.05 eV wide. Within that stretch it comes nearest at 1.24 eV, where ε is −0.39 + 39i along a, 14 + 36i along b and −12 + 33i along c.", "The remaining notes are on the crystal's structure and ground state.", "Another structure of this formula, one built by analogy with a form of MnPd₂, in space group Pnma, lies 21 meV per atom below the crystal."]}, "run_times": {"this_property": ["r²SCAN single point with independent-particle optics (6 atoms, 972 k-points, 110 bands, k·p interpolation between the k-points, spin-polarised): 4.2 min on 4 vCPUs (AMD EPYC)."]}}